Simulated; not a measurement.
{"formula": "TiAl2Ge", "space_group": "I4/mmm", "property": "optical response and colour of a metal", "method": {"name": "r²SCAN", "program": "dft", "known_error": "In our tests on 21 metals, its reflectance near 633 nm missed the measured one by 4 percentage points in the median, but by 19 to 28 in copper, TiN and AuAl₂, and in an earlier test by 38 in VN."}, "notes": ["The spectrum is that of independent particles, without local fields or spin–orbit coupling. The free electrons' damping isn't calculated, but taken as 0.1 eV. The transitions between bands are smeared by 0.1 eV, and their lifetimes, which would smooth peaks and dips, are left out.", "A reflectance is a flat surface's at normal incidence, and the colour is that of its mirror reflection in daylight. They and ε are means over polarisations. The film is free-standing and has that mean ε, and the sunlight is AM1.5G. The sphere is far smaller than the wavelength, and a value for a range is a mean over photon energy. The dip is the lowest clear local minimum from 390 to 750 nm, and its place is only rough.", "The lowest plasmon is taken as the first energy at which ε₁ rises through zero with an ε₂ under 2, or under 5 if that zero is sharp. The strongest peak of energy loss can lie far higher. Over 8 eV ε₁ often grazes zero, so the plasmon can be many eV wide, and another zero could have counted. Its energy hasn't been tested against measurement."], "structure": {"cell": {"a": 3.769, "c": 8.724}, "sites": [["Ti", "2a", 0, 0, 0], ["Al", "4d", 0, 0.5, 0.25], ["Ge", "2b", 0, 0, 0.5]], "relaxed_in": "r²SCAN", "starting_structure": "a calculated one from the Alexandria database"}, "values": {"unscreened_plasma_energy_of_free_electrons_eV": 3.51, "least_unscreened_plasma_energy_over_polarisations_eV": 3.35, "polarisation_of_plasmon_and_onset": "along c", "lowest_plasmon_eV": 17.54, "interband_onset_eV": null, "reflectance_percent": {"450 nm": 60, "550 nm": 56, "633 nm": 59, "650 nm": 59}, "permittivity_at_633_nm": {"ε1": 8.8, "ε2": 37}, "dip_in_reflectance": {"wavelength_nm": 560, "reflectance_percent": 56}, "interband_ε2": {"0.5 eV": 10, "0.75 eV": 13, "1 eV": 29, "1.25 eV": 45, "1.5 eV": 32, "2 eV": 35, "3 eV": 26, "5 eV": 17}, "colour_CIELAB": {"L*": 80, "a*": 2, "b*": -2, "C*": 3}, "sunlight_absorbed_by_an_opaque_piece_percent": 42, "daylight_through_a_10_nm_film_percent": 14, "width_of_hyperbolic_range_eV": 0.0, "absorption_of_a_small_sphere_in_water_um2_per_um3": {"400 to 700 nm": 8.2, "700 to 1350 nm": 2.8}, "mean_interband_ε2_from_800_to_2500_nm": 28}, "ground_state": {"method": "r²SCAN", "program": "dft", "energy_above_hull_meV_per_atom": 25, "magnetic_order": "none"}, "notes_on_the_results": {"notes": ["The free electrons' plasma energy is 3.51 eV (3.3 across c and 3.8 along c). The plasmon is given for light polarised along c, where the crystal conducts best. That polarisation's ε₁ first rises through zero at 0.59 eV, but with an ε₂ of 13 that is too damped to count as a plasmon. The lowest zero that is sharp, or has little loss, is the plasmon at 17.54 eV.", "Up to 8 eV, the mean ε₂ of the transitions between bands has local peaks of 47 at 1.2 eV and 38 at 1.9 eV. For light polarised along c, the ε₂ of the transitions between bands is already over 1 at 0.3 eV, the lowest energy that is looked at, so no onset is given. A clear window, in which it stays under 1 just above the plasmon, is looked for only where the plasmon lies under 5 eV.", "At 633 nm, by axis, ε is 10 + 46i across c and 5.8 + 20i along c. Depending on the polarisation, it reflects 64% across c and 50% along c, a contrast of 13 points by the unrounded values.", "The absorption of a small sphere of it in water has no strong, clear peak between 0.5 and 5 eV, but rises to 28 μm² per μm³ by 5 eV. The sphere's plasmon needs ε₁ near −3.5 and a small ε₂.", "From 2.48 eV to 2.83 eV, ε₁ is negative for one polarisation and positive for another, and that is the widest of several such stretches. But to count as hyperbolic it has to be larger in size than ε₂ in both, and no such range is 0.05 eV wide. Within that stretch it comes nearest at 2.68 eV, where ε is −0.61 + 26i across c and 14 + 44i along c."]}, "run_times": {"this_property": ["r²SCAN single point with independent-particle optics (4 atoms, 972 k-points, 486-point k-mesh for the optics, 42 bands, k·p interpolation between the k-points): 26 s on 4 vCPUs (AMD EPYC)."]}}